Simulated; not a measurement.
{"formula": "CoPd2S4", "space_group": "Imma", "property": "optical response and colour of a metal", "method": {"name": "r²SCAN", "program": "dft", "known_error": "In our tests on 21 metals, its reflectance near 633 nm missed the measured one by 4 percentage points in the median, but by 19 to 28 in copper, TiN and AuAl₂, and in an earlier test by 38 in VN."}, "notes": ["The spectrum is that of independent particles, without local fields or spin–orbit coupling. The free electrons' damping isn't calculated, but taken as 0.1 eV. The transitions between bands are smeared by 0.1 eV, and their lifetimes, which would smooth peaks and dips, are left out.", "A reflectance is a flat surface's at normal incidence, and the colour is that of its mirror reflection in daylight. They and ε are means over polarisations. The film is free-standing and has that mean ε, and the sunlight is AM1.5G. The sphere is far smaller than the wavelength, and a value for a range is a mean over photon energy. The dip is the lowest clear local minimum from 390 to 750 nm, and its place is only rough.", "The lowest plasmon is taken as the first energy at which ε₁ rises through zero with an ε₂ under 2, or under 5 if that zero is sharp. The strongest peak of energy loss can lie far higher. Over 8 eV ε₁ often grazes zero, so the plasmon can be many eV wide, and another zero could have counted. Its energy hasn't been tested against measurement."], "structure": {"cell": {"a": 6.793, "b": 7.049, "c": 9.794}, "sites": [["Co", "4c", 0.25, 0.25, 0.25], ["Pd", "4a", 0, 0, 0], ["Pd", "4e", 0, 0.25, 0.6296], ["S", "8h", 0, 0.0352, 0.2444], ["S", "8i", 0.2348, 0.25, 0.0201]], "relaxed_in": "r²SCAN", "starting_structure": "a calculated one from the Alexandria database"}, "values": {"unscreened_plasma_energy_of_free_electrons_eV": 2.75, "least_unscreened_plasma_energy_over_polarisations_eV": 2.56, "polarisation_of_plasmon_and_onset": "along b", "lowest_plasmon_eV": 21.14, "interband_onset_eV": null, "reflectance_percent": {"450 nm": 44, "550 nm": 51, "633 nm": 50, "650 nm": 50}, "permittivity_at_633_nm": {"ε1": 2.9, "ε2": 18}, "dip_in_reflectance": {"wavelength_nm": 430, "reflectance_percent": 44}, "interband_ε2": {"0.5 eV": 22, "0.75 eV": 15, "1 eV": 23, "1.25 eV": 27, "1.5 eV": 23, "2 eV": 18, "3 eV": 13, "5 eV": 3.5}, "colour_CIELAB": {"L*": 76, "a*": -2, "b*": 5, "C*": 6}, "sunlight_absorbed_by_an_opaque_piece_percent": 49, "daylight_through_a_10_nm_film_percent": 26, "width_of_hyperbolic_range_eV": 0.0, "absorption_of_a_small_sphere_in_water_um2_per_um3": {"400 to 700 nm": 16, "700 to 1350 nm": 4.8}, "mean_interband_ε2_from_800_to_2500_nm": 22}, "ground_state": {"method": "r²SCAN", "program": "dft", "energy_above_hull_meV_per_atom": 61, "magnetic_order": "none"}, "notes_on_the_results": {"notes": ["The free electrons' plasma energy is 2.75 eV (2.6 along a, 3.0 along b and 2.7 along c). The plasmon is given for light polarised along b, where the crystal conducts best. That polarisation's ε₁ first rises through zero at 0.64 eV, but with an ε₂ of 8.0 that is too damped to count as a plasmon. The lowest zero that is sharp, or has little loss, is the plasmon at 21.14 eV.", "Up to 8 eV, the mean ε₂ of the transitions between bands has a local peak of 27 at 1.3 eV. For light polarised along b, the ε₂ of the transitions between bands is already over 1 at 0.3 eV, the lowest energy that is looked at, so no onset is given. A clear window, in which it stays under 1 just above the plasmon, is looked for only where the plasmon lies under 5 eV.", "At 633 nm, depending on the polarisation, it reflects 52% along a, 50% along b and 48% along c, a contrast of 5 points by the unrounded values.", "Between 0.5 and 5 eV, a small sphere of it in water absorbs with its most prominent peak at 4.56 eV, where its cross-section for each volume is 100 μm² per μm³ and ε is −2.1 + 4.0i for the polarisation that absorbs most. The sphere's plasmon needs ε₁ near −3.5 and a small ε₂.", "From 2.20 eV to 3.43 eV, ε₁ is negative for one polarisation and positive for another, and that is the widest of several such stretches. But to count as hyperbolic it has to be larger in size than ε₂ in both, and no such range is 0.05 eV wide. Within that stretch it comes nearest at 2.52 eV, where ε is −2.7 + 13i along a, 2.5 + 12i along b and −0.56 + 14i along c."]}, "run_times": {"this_property": ["r²SCAN single point with independent-particle optics (14 atoms, 288 k-points, 144-point k-mesh for the optics, 178 bands, k·p interpolation between the k-points): 2.1 min on 4 vCPUs (AMD EPYC)."]}}